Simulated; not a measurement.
{"formula": "BaZn3Sn4O12", "space_group": "Im-3", "property": "point defect", "of": {"defect": "Ba vacancy"}, "method": {"name": "HSE06 supercell at one k-point, with the atoms held where r²SCAN left them after a search in PBEsol, and corrected for its size", "program": "VASP 6.6.1, with our DFT code for the band gap and the permittivities, and pydefect 0.10.1 for the correction", "known_error": "This sort of defect wasn't checked systematically, but donors' levels deeper than 0.1 eV were 0.3 eV from measured ones on average, and anion vacancies' 0.5 eV; it binds localised holes less deeply than our study in r²SCAN, by up to 2 eV in the widest gaps."}, "notes": ["VASP then ran HSE06 on four of the defect's structures and on the perfect cell, with the atoms held. Those are the states that were stable in r²SCAN or might become so, and the hybrid hasn't tested any other charge. The valence-band top is the perfect cell's highest level, moved by r²SCAN's step from its k-point to the true top, and the gap of 3.0 eV is HSE06's by our DFT code. These values leave out spin–orbit coupling, which hardly changes the ground state's gap.", "At a charge of 0 or above, the vacancy's holes can bond the anions around it in many ways. So further starting structures brought those anions together, or moved one towards the empty site. The most promising new structures, if any, were also relaxed in r²SCAN, and count where it finds them clearly lower. A still lower one isn't ruled out.", "The remaining notes are on the crystal's structure and ground state.", "The gap of an oxide of Zn, Cd, In or tetravalent Sn in r²SCAN is often half the real one."], "caution": "Some of these results are doubtful; see the notes after them.", "structure": {"cell": {"a": 7.794}, "sites": [["Ba", "2a", 0, 0, 0], ["Zn", "6b", 0, 0.5, 0.5], ["Sn", "8c", 0.25, 0.25, 0.25], ["O", "24g", 0, 0.1814, 0.3104]], "relaxed_in": "r²SCAN", "starting_structure": "a calculated one from the Alexandria database"}, "values": {"host_band_gap_eV": 2.95, "stable_charges": null, "transition_levels": [{"charges": "+2/0", "above_valence_band_eV": null, "below_conduction_band_eV": null}, {"charges": "0/-2", "above_valence_band_eV": null, "below_conduction_band_eV": null}]}, "ground_state": {"method": "r²SCAN", "program": "our DFT code", "energy_above_hull_meV_per_atom": 79, "magnetic_order": "none"}, "notes_on_the_results": {"notes": ["Charges from +2 to −2 were calculated, in a supercell of 80 atoms whose images lie 11.0 Å apart. There, at one mean-value k-point, away from Γ, VASP relaxed 19 defect structures with PBEsol, and then, with r²SCAN, the best at each charge that the defect held. A relaxation stops, often at its first step in the second functional, once it is predicted to gain under 4 meV more in the first or 8 meV in the second, and that gain is counted. One that runs out of steps may have up to 50 meV left. The size correction (after Kumagai and Oba) uses a static permittivity of 22.", "As the Fermi level rises through the gap, the defect's charge seems to go from +2 to 0, then −2. (+2/0) isn't settled, and came out 0.54 eV above the valence-band top and 2.41 eV below the conduction-band bottom. It takes more than one electron at once, and there the charge +1 lies at most 0.54 eV higher (which is what a free hole adds to the charge of 0), so the size of any negative U isn't known. (0/−2) isn't settled: at a charge of −1, the study in r²SCAN, with self-interaction taken out, traps its hole, and the hybrid binds it less than that study does, and by under 0.6 eV if at all, on a structure from that study. Whatever that state's energy, the charges 0 and −2 cross 0.72 eV above the valence-band top and 2.23 eV below the conduction-band bottom. The charge of 0 may not be stable at all, since the state at a charge of −1 may lie lower.", "Counting from the valence-band top, the study from r²SCAN's energies, in the same gap, has (+2/−1) unsettled at 0.51 eV; (−1/−2) at 0.97 eV. That study's energy at a charge of −1 isn't plain r²SCAN's, whose self-interaction tends to spread a carrier. The trapped hole's energy is taken from its orbital, as calculated in the same structure without that carrier.", "At a charge of −2, its 12 nearest O (at first 2.80 Å away) move about 0.05 Å outwards, and its 8 nearest Sn (at first 3.37 Å away) move about 0.1 Å inwards. At a charge of 0, its 12 nearest O (at first 2.80 Å away) move by up to 0.2 Å outwards and 0.5 Å inwards, and its 8 nearest Sn (at first 3.37 Å away) move about 0.05 Å inwards, and two O have formed a bond of 1.56 Å. At a charge of +2, its 12 nearest O (at first 2.80 Å away) move by up to 0.2 Å outwards and 0.8 Å inwards, and its 8 nearest Sn (at first 3.37 Å away) move about 0.05 Å inwards, and 4 atoms have between them formed 2 O–O bonds of 1.52 to 1.55 Å.", "At a charge of 0, HSE06 leaves a force of 1.3 eV/Å, net of any in the perfect cell, on an atom, so that state might gain up to some tenths of an eV by relaxing. With self-interaction taken out, the study in r²SCAN traps a hole 0.97 eV from the valence-band top, at a charge of −1. Methods can differ by half an eV or more on such a carrier, even on one structure.", "These further numbers aren't settled. A state at a charge of −1 isn't counted, since a carrier is bound less than in r²SCAN with its self-interaction taken out. If it is counted, then by HSE06's own states, at +2, 0, −1 and −2, the metastable (−1/−2) lies 0.52 eV above the valence-band top. The energy of so spread a hole depends on the cell. At its one k-point, the perfect crystal's highest filled level lies 0.00 eV below the valence-band top, and the hole gains up to 0.14 eV by exchange with itself.", "HSE06 often makes so wide a gap too narrow, by a few tenths of an eV or, in the widest, by over 2 eV, so levels may lie further from one edge or both than is given, and one just inside the true gap may be missed."]}, "run_times": {"this_property": ["Our DFT code, r²SCAN single point (20 atoms, 32 k-points): 7 s on 4 vCPUs (Intel Xeon).", "Our DFT code, HSE06 single point with band energies (20 atoms, 32 k-points, bands at 1 k-point): 53 s on 16 vCPUs (Intel Xeon).", "Our DFT code, r²SCAN single point with band energies (20 atoms, 5×5×5 k-mesh, bands at 4 k-points): 11 s on 4 vCPUs (Intel Xeon).", "Our DFT code, r²SCAN DFPT Γ-point phonons, permittivity and Born charges with their ground state (20 atoms, 4×4×4 k-mesh, further k-points of its own for the field's response): 71 s on 16 vCPUs (Intel Xeon).", "Our DFT code, r²SCAN DFPT Γ-point phonons with their ground state (20 atoms, 256 k-points): 1.7 min on 16 vCPUs (Intel Xeon).", "pydefect, finite-size charge corrections, 26 runs: 1 to 3 s each on 4 vCPUs, summing to 41 s.", "Its runs, timed or not, include those on the perfect crystal, and the semilocal search for the defect's structures."]}}